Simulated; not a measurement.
{"formula": "TlPbNpBr6", "space_group": "Cc", "property": "relaxed structure and formation energy", "method": {"name": "r²SCAN+rVV10", "program": "dft", "known_error": "On compounds of Pa to Cm in our tests, with or without rVV10, it missed over 50 measured formation enthalpies by 0.07 to 0.08 eV per atom and 147 volumes by 2.2% on average."}, "notes": ["A learned potential took the relaxation's first steps, and DFT finished it. No distortion of lower symmetry was looked for, except any that an order of spins or orbitals brings, so the crystal may be unstable against one.", "The values with spin–orbit coupling rest on a further run, with no atom moved and the spins started along c. All the others leave it out. With Pa to Cm we haven't tested the coupling's effect on the formation energy against measurement, and it can differ much between functionals and between programs.", "The hull is built from a list of measured and predicted phases of these elements, in the same method. Most of those were relaxed by a learned potential and then loosely by DFT, which in a few left the potential's cell as it was.", "In our tests the cohesive energies of Th to Cm missed by up to 1 eV per atom.", "Without spin–orbit coupling, which lowers free atoms of Tl, Pb, Bi and Po, the cohesive energy is too high.", "A label such as Br1 counts that element's sites, in the structure's order.", "The formation energy is relative to hcp Tl, fcc Pb, α-Np and solid Br₂.", "Our list of phases has no other structure of this formula, so none was compared.", "A partly filled 5f shell has several states in r²SCAN, and a calculation can end in one that is up to 0.1 eV per atom above the lowest, with another gap and another ranking of the magnetic orders. An order of the 5f electrons can distort a crystal far more here than it really does: in our tests it strained a cubic one by 3.5%.", "The moments on neptunium are the spins alone, without the orbital moment, which opposes the spin and is usually as large or larger. The real moments on neptunium, and their order, may be quite different, or they may vanish.", "Neptunium has no stable isotope, so this crystal is radioactive.", "With spin–orbit coupling a gap in r²SCAN+rVV10 is usually too narrow, so it needn't be nearer the real one than the gap without.", "r²SCAN+rVV10 can choose the wrong magnetic order, or give one to a crystal that really has none."], "caution": "Some of these results are doubtful; see the notes after them.", "structure": {"cell": {"a": 7.672, "b": 13.401, "c": 11.712, "beta": 90.13}, "sites": [["Tl", "4a", 0, 0.0004, 0], ["Pb", "4a", 0.0024, 0.3325, 0.1531], ["Np", "4a", 0.002, 0.3342, 0.6415], ["Br", "4a", 0.1231, 0.1492, 0.7415], ["Br", "4a", 0.1637, 0.1328, 0.2424], ["Br", "4a", 0.2171, 0.4877, 0.7435], ["Br", "4a", 0.2916, 0.288, 0.4882], ["Br", "4a", 0.2931, 0.2901, 0.989], ["Br", "4a", 0.4224, 0.0018, 0.491]], "relaxed_in": "r²SCAN+rVV10", "before_relaxation": {"source": "a calculated one from the Alexandria database", "space_group": "P-31c", "cell": {"a": 7.748, "c": 14.128}, "sites": [["Tl", "2b", 0, 0, 0], ["Pb", "2c", "1/3", "2/3", 0.25], ["Np", "2d", "2/3", "1/3", 0.25], ["Br", "12i", 0.0155, 0.3699, 0.6332]]}}, "values": {"formation_energy_eV_per_atom": -1.388, "energy_above_hull_meV_per_atom": 60, "cohesive_energy_eV_per_atom": 3.53, "band_gap_eV": 1.86, "gap_is_direct": false, "least_direct_gap_eV": 1.87, "density_g_per_cm3": 6.22, "volume_Å3_per_atom": 33.45, "magnetic_order": "antiferromagnetic", "kind_of_order_is_decided_in_this_method": false, "net_moment_μB_per_formula_unit": 0.0, "formation_energy_with_spin_orbit_eV_per_atom": -1.309, "band_gap_with_spin_orbit_eV": 1.3, "dimensions_of_bonding": 3, "is_polar": true, "nearest_neighbours_Å": {"Np–Br": 2.89, "Pb–Br": 2.98, "Tl–Br": 3.24}, "neighbours": {"Tl": "9 Br at 3.24 to 3.75 Å [3 more Br at 4.43 to 4.49 Å]", "Pb": "6 Br at 2.98 to 3.13 Å [PbBr₆ octahedron, angles 75 to 110°]", "Np": "6 Br (3 at 2.89, 2 at 2.92 and 1 at 2.93 Å) [NpBr₆ octahedron, angles 80 to 105°]", "Br1, Br2 and Br3": "1 Np at 2.89 Å, 1 Pb at 3.10 to 3.13 Å and 2 Tl at 3.57 to 3.75 Å", "Br4, Br5 and Br6": "1 Np at 2.92 to 2.93 Å, 1 Pb at 2.98 to 3.00 Å and 1 Tl at 3.24 to 3.26 Å"}, "lowest_mixture_of_other_formulas": [{"formula": "TlPb2Br5", "space_group": "P2_1/c", "share_of_atoms": 0.444, "formation_energy_eV_per_atom": -1.051, "structure_is_from": "the Materials Project"}, {"formula": "NpBr3", "space_group": "P6_3/m", "share_of_atoms": 0.333, "formation_energy_eV_per_atom": -1.952, "structure_is_from": "the Materials Project"}, {"formula": "Tl2NpBr5", "space_group": "Pnma", "share_of_atoms": 0.222, "formation_energy_eV_per_atom": -1.484, "structure_is_by_analogy": true}], "energy_above_that_mixture_meV_per_atom": 60}, "notes_on_the_results": {"notes": ["The crystal's structure is within 0.1 Å of space group P31c.", "The crystal's relaxation began in space group P-31c with 18 atoms in the primitive cell, and didn't keep that symmetry.", "Through its 9 Br, Tl shares faces with 2 Tl, edges with 3 Pb and 3 Np, and corners with 3 Pb and 3 Np. Through its 6 Br, Pb shares edges with 3 Tl and 3 Np, and corners with 3 Tl. Through its 6 Br, Np shares edges with 3 Tl and 3 Pb, and corners with 3 Tl.", "The magnetic order is undecided, since the orders that were compared may have ended in different structures or states.", "Against the structure on which the magnetic orders were first compared, the lowest one's relaxation strains the crystal by up to 12.5% and shifts atoms by up to 1.49 Å.", "The band gap is indirect, from the zone-boundary point k = (0, 0, 0.5) to the zone-boundary point k = (0, 1, 0.5). The least direct gap lies at the zone-boundary point k = (0, 1, 0.5). r²SCAN puts the filled 5f levels of neptunium too high and the empty ones too low, so the real gap may be much wider than r²SCAN's, as it was by 1.5 to 2 eV in our tests of three dioxides. Here k is in the reciprocal axes of the conventional cell."]}, "run_times": {"relaxation_and_ground_state": ["The learned potential PET-OMat, first guess at the structure, which DFT may not use (18 atoms): 9 s on 4 vCPUs (AMD EPYC).", "r²SCAN+rVV10 single point, 3 runs (18 atoms, 18 k-points, spin-polarised): from 96 s to 3.9 min (both of those: light settings) on 4 vCPUs (Intel Xeon), summing to 8.5 min.", "r²SCAN+rVV10 single point, 10 runs (spin-polarised): from 38 s (18 atoms, 32 k-points, light settings) to 27 min (18 atoms, 75 k-points) on 16 vCPUs, summing to 61 min.", "r²SCAN+rVV10 relaxation, 7 runs (spin-polarised): from 1.7 min (18 atoms, 18 k-points, 2 steps) to 34 min (36 atoms, 12 k-points, 8 steps) on 16 vCPUs (Intel Xeon), summing to 93 min.", "r²SCAN+rVV10 relaxation, 6 runs (36 atoms, spin-polarised): from 24 min (16 k-points, 3 steps) to 1.8 h (48 k-points, 2 steps) on 32 vCPUs (Intel Xeon), summing to 5.9 h.", "r²SCAN+rVV10 relaxation, with its SCF unconverged, 6 runs (36 atoms, spin-polarised): from 7.2 min (16 k-points) to 37 min (45 k-points) on 16 vCPUs, summing to 2.1 h.", "r²SCAN+rVV10 relaxation, unconverged (36 atoms, 16 k-points, spin-polarised, 30 steps): 79 min on 16 vCPUs (AMD EPYC).", "r²SCAN+rVV10 single point with band energies, 3 runs (18 atoms, spin-polarised): from 6.3 min (12 k-points, bands at 14 k-points) to 28 min (75 k-points, bands at 51 k-points) on 16 vCPUs (Intel Xeon), summing to 61 min.", "r²SCAN+rVV10+SOC single point with band energies, 2 runs (18 atoms, 12 k-points): 27 min (bands at 14 k-points) and 57 min (with a search for the band edges over many further k-points) on 16 vCPUs (AMD EPYC).", "Together these used 322 vCPU-hours."]}}